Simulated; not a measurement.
{"fragment": "TaCp(CO)4", "formula": "TaC9H5O4", "abbreviations": {"Cp": "cyclopentadienyl, C5H5"}, "face": "Al₃Ta(110)", "about": "Part of a network of reactions for the thermal atomic layer deposition of Al3Ta on itself. The slab was cut from the crystal at rev-vdW-DF2's lattice (a = 3.846, c = 8.550 Å), and is 8.1 Å thick, with its lowest 57% of atoms held and Al outermost. In rev-vdW-DF2 it had the lowest surface energy of 23 endings of 9 low-index faces that aren't polar, each in its smallest cell, at chemical potentials midway between those of the film's equilibria with its two neighbouring solids. In rev-vdW-DF2's tests of this slab with Cl, CO and an adatom, a finer k-mesh than the energies' moved an energy of adsorption by up to 0.01 eV (0.7%), a wider cell (where the site was the same) by 0.01 eV (0.6%), and more held layers by 0.04 eV (2.3%), where the percentages are of those energies' mean size.", "method": "Plane-wave PAW DFT. rev-vdW-DF2 made the structures and vibrations, from starts that learned potentials proposed, and r²SCAN+rVV10, optB88-vdW and RPBE are single points on those structures. optB88-vdW is close kin to rev-vdW-DF2, so their agreement shows little, and RPBE has no dispersion, so it binds large fragments too weakly. A star marks what is adsorbed. Each fragment is alone in its cell on a clean face, where a film that grows is crowded and rough. Energies are electronic, with no zero-point energy unless they say so. The slab is Al88Ta24, with its lowest 64 atoms held, in a cell of 1.86 nm² by 27.5 Å, with a dipole correction. Its k-mesh is 2×2 shifted for structures and 3×3 shifted for energies, which are extrapolated from a Gaussian smearing of 0.2 eV. Each energy had a search for lower electronic states. rev-vdW-DF2's also tested for a magnet, and the other methods have spin only where it found one. Free molecules and solids were relaxed in rev-vdW-DF2 too, in cells and meshes of their own, and each method has one cutoff for them and the slab. Atoms count as bonded within 1.22 times the sum of their covalent radii plus 0.1 Å, and hollows of different stacking aren't told apart. Wavenumbers are with the slab held still, so by the reduced mass the stretch of a bond to one of its atoms is too low, by up to about half where that atom is much the lighter.", "search": "The learned potential PET-MAD relaxed 112 starts, which were made by bringing the free molecule down onto the face, and as that could put its centre on the slab, 72 more that were docked. It then tried 96 changes to the lowest. Another learned potential relaxed 144 more starts. DFT relaxed 2 of the proposed structures.", "known_errors": ["Against 9 binding energies of H, O and small molecules on Ru, Rh and Ir, derived from measurements, the mean absolute error was 0.33 eV (29% of the mean size) in rev-vdW-DF2, 0.49 (43%) in r²SCAN+rVV10, 0.33 (29%) in optB88-vdW and 0.29 (25%) in RPBE. In rev-vdW-DF2, all of them were too strong. RPBE's error is mostly that of NH₃ and two alkanes, which it binds too weakly or not at all. In rev-vdW-DF2, 7 differences between them of over 0.2 eV (0.61 on average) were 25% off, and 100% had the right sign. So rev-vdW-DF2 missed our pass mark (0.2 eV and 25%, with differences under 50% off and 85% right in sign). Trends between faces are barely tested. No measured case had a halogen, a precursor or a large ligand, or was on Mo or a compound.", "In all 26 whole reactions that were checked against tabulated enthalpies (of metal halides, carbonyls and RuO₄), all four methods put the way from the gaseous precursor to the film too far uphill, by a mean 1.6 to 1.9 eV a molecule (47% to 57% of the mean size). Their spread doesn't show this error, and how it's shared among the steps is unknown.", "A random 75 early fragments were searched again, about three times as hard and from another seed. In rev-vdW-DF2 that found a state over 0.1 eV lower (3% of a mean formation energy) in 6 of them, by at most 0.8 eV. The larger ones among them had had about 50 to 65 starts on PET-MAD, where later ones have 112."], "adsorption_energy_eV": {"reaction": "TaCp(CO)4(g) → TaCp(CO)4*", "rev-vdW-DF2": -0.85, "r²SCAN+rVV10": -0.93, "optB88-vdW": -0.89, "RPBE": 1.12, "range": "2.05 eV, 216% of their mean size (0.08 eV without RPBE)", "signs": "differ, but only by RPBE's"}, "formation_energy_eV": {"reaction": "Ta(solid) + 9 CH4(g) + 4 H2O(g) → TaCp(CO)4* + 19.5 H2(g)", "rev-vdW-DF2": 12.12, "r²SCAN+rVV10": 13.89, "optB88-vdW": 11.62, "RPBE": 15.13, "range": "3.51 eV, 27% of their mean size (2.27 eV without RPBE)", "signs": "agree"}, "desorption": {"about": "Whole, by detailed balance with an ideal gas, assuming that every collision sticks with no barrier, on 15 sites a nm². It may react sooner. The adsorbate's atoms vibrate harmonically on a rigid slab, with imaginary modes and those under 50 cm⁻¹ raised to that, which understates the entropy of what is loosely bound.", "°C": [200, 300, 400], "rev-vdW-DF2_zero_point_change_on_adsorbing_eV": -0.07, "free_energy_of_adsorption_at_10_Pa_eV": {"rev-vdW-DF2": [0.57, 0.87, 1.17], "r²SCAN+rVV10": [0.49, 0.79, 1.09], "optB88-vdW": [0.53, 0.83, 1.13]}, "log10_rate_constant_per_s": {"rev-vdW-DF2": [9.7, 11.2, 12.3], "r²SCAN+rVV10": [8.9, 10.6, 11.7], "optB88-vdW": [9.3, 10.9, 12.0], "range": [0.8, 0.6, 0.6]}, "unbound_at_this_structure_or_too_weakly_bound_for_a_rate_in": ["RPBE"]}, "in_rev-vdW-DF2": {"bonded": "Ta to 2 Al and 1 Ta; C to 2 Al and 1 Ta; O to 2 Al", "bonds_to_the_slab_Å": {"Ta1–Al(s)": [2.95, 2.95], "Ta1–Ta(s)": [3.48], "C14–Ta(s)": [2.11], "C14–Al(s)": [2.29, 2.3], "O15–Al(s)": [1.93, 1.93]}, "own_bonds_Å": {"Ta1–C2": 2.43, "Ta1–C4": 2.42, "C2–C4": 1.44, "Ta1–C6": 2.51, "C4–C6": 1.42, "Ta1–C8": 2.54, "C6–C8": 1.42, "Ta1–C10": 2.52, "C2–C10": 1.42, "C8–C10": 1.42, "Ta1–C12": 2.07, "C12–O13": 1.15, "Ta1–C14": 2.2, "C14–O15": 1.46, "Ta1–C16": 2.12, "C16–O17": 1.17, "Ta1–C18": 2.12, "C18–O19": 1.17}, "bader_charge_e": -2.01, "bader_charges_e": {"Ta1": 1.58, "C2": -0.14, "C4": -0.14, "C6": -0.13, "C8": -0.16, "C10": -0.12, "C12": 0.87, "O13": -1.1, "C14": -0.73, "O15": -1.36, "C16": 0.7, "O17": -1.16, "C18": 0.7, "O19": -1.16}, "work_function_eV": {"clean": 4.01, "with_it": 3.68}, "d_band_centre_of_the_bonded_atoms_when_clean_eV": 0.47, "largest_move_of_a_slab_atom_Å": 0.26, "wavenumbers_cm-1": "31 47 53 56 66 68 86 91 105 114 122 134 242 255 286 296 303 330 346 363 373 393 406 413 422 441 473 491 569 586 587 802 804 816 825 831 853 882 902 994 1001 1043 1051 1110 1242 1342 1343 1410 1416 1846 1871 1993 3082 3131 3135 3145 3156", "poses_and_their_eV_above_it_on_the_structures_mesh": [["Ta to 2 Al and 1 Ta; C to 2 Al and 1 Ta; O to 2 Al", 0.0], ["no bond to the slab", 0.31]], "structure_Å": "Ta1 0.00 0.00 2.32; C2 -0.13 -1.28 4.38; H3 0.68 -1.22 5.10; C4 -1.28 -0.42 4.33; H5 -1.49 0.40 5.02; C6 -2.13 -0.89 3.30; H7 -3.09 -0.47 3.00; C8 -1.51 -2.01 2.69; H9 -1.93 -2.62 1.88; C10 -0.29 -2.27 3.37; H11 0.41 -3.07 3.14; C12 0.98 1.28 3.62; O13 1.51 1.97 4.37; C14 1.08 1.37 0.99; O15 1.95 2.48 1.37; C16 -1.19 1.74 2.24; O17 -1.59 2.84 2.33; C18 1.99 -0.72 2.24; O19 3.14 -0.83 2.33; Ta(s) 0.64 0.81 -1.00; Al(s) 0.43 -1.81 0.03; Al(s) -1.86 -0.01 0.03; Al(s) 0.91 3.47 0.08; Al(s) 3.17 1.70 0.08"}, "run_times": ["a search for a fragment's poses with the learned potential PET-MAD (131 atoms): 2,718 s on 16 vCPUs (Intel Xeon).", "relaxations with a learned potential, and not DFT (131 atoms): 45 s on one shared H100.", "rev-vdW-DF2 relaxation of a slab, 3 runs (112 to 131 atoms): 74 to 477 s each on 16 vCPUs (AMD EPYC).", "rev-vdW-DF2 single point on a slab, with a search for lower electronic states, 2 runs (112 atoms): 42 to 577 s each on 16 vCPUs (AMD EPYC).", "r²SCAN+rVV10 single point on a slab, with a search for lower electronic states, 2 runs (112 to 131 atoms): 257 to 357 s each on 16 vCPUs (AMD EPYC).", "optB88-vdW single point on a slab, with a search for lower electronic states, 2 runs (112 to 131 atoms): 103 to 112 s each on 16 vCPUs (AMD EPYC).", "RPBE single point on a slab, with a search for lower electronic states, 2 runs (112 to 131 atoms): 89 to 189 s each on 16 vCPUs (Intel Xeon).", "a run of the DFT code that needed more memory (131 atoms): 508 s on 16 vCPUs (Intel Xeon).", "rev-vdW-DF2 single point on a slab, with a search for lower electronic states (131 atoms): 499 s on 32 vCPUs (Intel Xeon).", "rev-vdW-DF2 force constants of an adsorbate by finite differences in the DFT code, 4 runs (131 atoms): 853 to 1,743 s each on 16 vCPUs (AMD EPYC, Intel Xeon)."]}